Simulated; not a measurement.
{"property": "adsorption energy", "adsorbate": "Cl", "adsorbate_name": "chlorine atom", "adsorbate_formula": "Cl", "surface": "graphite(0001)", "series": ["Adsorption of single atoms on graphite(0001), changing the element", "Adsorption of Cl on layered materials, changing the material"], "definition": "The energy of the slab with one adsorbate, less those of the relaxed clean slab and the free adsorbate, so that a negative one means binding. It has no zero-point, thermal or spin–orbit term.", "method": "Plane-wave PAW DFT, with a dipole correction and Gaussian smearing of 0.2 eV, extrapolated to none. r²SCAN+rVV10 relaxed the slabs at a cutoff of 570 eV with a shifted 3×3 mesh. rev-vdW-DF2 and RPBE-D3 are self-consistent single points on those structures, at 510 eV. D3 is the dftd3 library's, with zero damping for RPBE. The free adsorbate is in a box, at Γ with 0.01 eV of smearing. The DFT code's cutoffs are the middle of a smooth edge, and its single points have its search for lower electronic states. Its runs with the adsorbate are spin-polarised, with a free moment.", "slab": "The slab was cut from the bulk crystal, with 3 sheets. The lowest 2 are held. Its cell has 150 C, and one adsorbate on one side, which is 0.77 per nm².", "search": "The learned potential PET-MAD with D3 and another learned potential proposed poses from 128 starts and 8 further moves. DFT took a few steps in 4 trials, and went on to relax 2. The search didn't look for reactions with the surface or for sites beneath it, which may lie lower. Starts were put in contact, so a barrier may lie between the gas and a structure here.", "known_errors": "Against 9 measured energies of hydrocarbons, N₂ and CO on graphite or graphene, r²SCAN+rVV10 passed our check. It missed them by 0.01 eV on average (3% of their mean), and changes between like cases by 0.02 eV (7%). The other methods' errors in the energies were 6% in rev-vdW-DF2 and 6% in RPBE-D3. None of those adsorbates had Cl, so this case counts as unchecked. In 76 adsorptions of molecules on silicon and, less often, its oxide and nitride, mostly weak ones, the mean differences from our values corrected to CCSD(T) were 8% (0.05 eV) for r²SCAN+rVV10, 10% for rev-vdW-DF2, 12% for ωB97M-V, 15% for RPBE-D3 and 17% for HSE06-D3. In 70 random cases, two searches that were at least as thorough as this one differed by over 0.05 eV in five (by up to 1.2 eV, or about 50%), and in a sixth only one of them found a minimum with the molecule whole. So a lower structure is missed in a few per cent or more. In 25 cases, 1.3 to 2 times the area moved the energy by 0.02 eV on average (1%), and 0.19 at most. In 27 cases on nine crystalline faces, a slab half as thick again moved it by 0.01 eV on average (1%) and 0.08 at most, but on rutile TiO₂(110) the thickness moved it by up to 0.3 eV (12%).", "adsorption_energy_eV": {"r²SCAN+rVV10": -0.89, "rev-vdW-DF2": -1.03, "RPBE-D3": -0.96}, "agreement": "The 3 functionals agree on the sign. They span 0.14 eV, or 16% of r²SCAN+rVV10's value.", "the_same_from_half_of_Cl2_eV": {"r²SCAN+rVV10": 0.42, "rev-vdW-DF2": 0.38, "RPBE-D3": 0.33}, "in_r²SCAN+rVV10": {"geometry": {"about": "A bond here is a distance within 0.4 Å of the sum of two covalent radii, or 0.3 Å with H.", "binding": "No atom of it is within bonding distance of the surface, and it has no ordinary hydrogen bond.", "pair_that_comes_nearest_to_a_bond_ang": {"adsorbate Cl to surface C": 2.89}, "height_of_its_lowest_Cl_over_the_outermost_C_ang": 2.88, "largest_move_in_the_slab_but_for_H_ang": {"C": 0.14}, "shortest_distance_to_its_periodic_images_ang": 12.27}, "parts_of_the_energy_eV": {"straining_the_slab": 0.02, "joining_the_two_in_those_shapes": -0.91}, "rVV10's_term_within_the_whole_eV": -0.12, "bader_charges_e": {"net_on_the_adsorbate's_atoms": -0.5}, "work_function_clean_and_covered_eV": [4.29, 6.04], "moments_muB": {"free_adsorbate": 1.0, "clean_slab": 0.0, "slab_with_the_adsorbate": 0.49, "of_which_on_the_adsorbate_by_hirshfeld": 0.42}, "vibrations": {"about": "Harmonic and unscaled. The slab is fixed. Modes against the surface are rough, and those under 100 cm⁻¹ aren't listed.", "change_of_zero_point_energy_on_adsorption_eV": 0.01}, "structure": {"about": "In Å, from the slab's nearest atom, with z along the outward normal.", "cell_ang": [[12.274, 0.0, 0.0], [-6.137, 10.629, 0.0], [0.0, 0.0, 24.0]], "adsorbate": ["Cl -0.01 0.01 2.89"], "nearest_atoms_of_the_slab": ["C 0.00 0.00 0.00", "C -1.23 0.71 -0.01", "C 1.23 0.71 -0.01", "C 0.00 -1.42 -0.01", "C -1.23 2.12 0.00", "C -2.45 0.00 0.00", "C 1.23 2.12 0.00", "C -1.23 -2.13 0.00", "C 2.45 0.00 0.00", "C 1.23 -2.13 0.00"]}}, "orbital_levels_from_the_vacuum_eV": {"about": "An empty level within 1.2 eV of the vacuum is left out.", "r²SCAN+rVV10": {"free_adsorbate": {"highest_filled": -8.41, "lowest_empty": -7.13}}}, "runs_below": "They are those on the slab with its adsorbate, and any that ran out of memory. The references' had like inputs, and are left out with their warnings. The first steps were stopped after six on purpose, which the DFT code can call a failure.", "run_times": ["relaxations with a learned potential, and not DFT (151 atoms): 4 s on one shared H100.", "search for poses with the learned potential PET-MAD-S 1.6.0 and D3 (151 atoms): 643 s on 16 vCPUs (Intel Xeon).", "r²SCAN+rVV10 first steps from several poses in the DFT code (151 atoms): 1,350 s on 16 vCPUs (AMD EPYC).", "r²SCAN+rVV10 relaxation, 2 runs (151 atoms): 92 to 144 s each on 16 vCPUs (AMD EPYC, Intel Xeon).", "r²SCAN+rVV10 forces at displaced structures, for vibrations, in the DFT code (151 atoms): 675 s on 16 vCPUs (AMD EPYC).", "r²SCAN+rVV10 single point, 2 runs (151 atoms): 308 to 454 s each on 16 vCPUs (AMD EPYC).", "rev-vdW-DF2 and RPBE single points (151 atoms): 329 s on 16 vCPUs (AMD EPYC)."]}